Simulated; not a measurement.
{"formula": "Cu2MgF6", "space_group": "Pnnm", "property": "electric field gradients and quadrupole couplings", "method": {"name": "r²SCAN+U (U = 3 eV on Cu)", "program": "dft", "known_error": "In our tests on 74 crystals, none a known magnet or with a U, 83 quadrupole couplings lay typically 10% from the measured ones, but small ones can be far off, and in four salts with nearly degenerate d orbitals Fe's Mössbauer splittings were mostly 1.6 to 3 times too large."}, "notes": ["The gradients are for atoms at rest. Vzz is the tensor's principal value of largest size. A coupling is the size of eQVzz/h, for the isotope's tabulated quadrupole moment Q (Stone, IAEA, INDC(NDS)-0833, 2021). A site's number counts its element's sites in the structure's order.", "The gradients are those of the magnetic state, whose order, uneven filling of the orbitals or slight distortion can give a site a gradient or an asymmetry that the structure's symmetry forbids. Where it makes a site's atoms differ, the largest is given. An NQR line leaves out the hyperfine field of that order, which would split it.", "The remaining notes are on the crystal's structure and ground state.", "In our tests on five chlorides and bromides, the gap in r²SCAN with a U was up to 1.5 eV too narrow. We have tested no fluoride, whose gap may be several eV too narrow.", "r²SCAN+U can choose the wrong magnetic order, or give one to a crystal that really has none."], "caution": "The crystal's structure or ground state is in some doubt; see the notes after the results.", "values": {"sites": {"Cu": {"Vzz_1e21_V_per_m2": -24.4, "asymmetry": 0.03, "Vzz_axis": "at 86° to its shortest bond (to F)", "isotope": "63Cu", "quadrupole_coupling_size_MHz": 130, "highest_NQR_line_MHz": 64.9}, "Mg": {"Vzz_1e21_V_per_m2": 1.21, "asymmetry": 0.04, "isotope": "25Mg", "quadrupole_coupling_size_MHz": 5.85, "highest_NQR_line_MHz": 1.75}, "F1": {"Vzz_1e21_V_per_m2": -6.3, "asymmetry": 0.7}, "F2": {"Vzz_1e21_V_per_m2": 9.23, "asymmetry": 0.63}}}, "structure": {"cell": {"a": 4.575, "b": 5.538, "c": 8.388}, "sites": [["Cu", "4e", 0, 0, 0.1809], ["Mg", "2c", 0, 0.5, 0], ["F", "4g", 0.1873, 0.1678, 0], ["F", "8h", 0.25, 0.1418, 0.3338]], "relaxed_in": "r²SCAN+U (U = 3 eV on Cu)", "starting_structure": "a calculated one from the Alexandria database"}, "ground_state": {"method": "r²SCAN+U", "program": "dft", "energy_above_hull_meV_per_atom": 46, "magnetic_order": "antiferromagnetic"}, "notes_on_the_results": {"notes": ["Among the atoms of Cu, Vzz lies along 2 different directions.", "By Löwdin's projections, Cu's d orbitals hold 9.15 electrons, and dxy + dx²−y² − (dxz + dyz)/2 − dz² is −0.79, with z along the axis of Vzz. These counts move charge from anions to cations, so they compare only between sites with like neighbours, and to about 0.03 electron. A positive imbalance makes Vzz more positive, but uneven p orbitals, which aren't counted, often outweigh it.", "The remaining notes are on the crystal's structure and ground state.", "The electrons with a U may settle in several states, and this is the lowest that a search found in this cell."]}, "run_times": {"this_property": ["r²SCAN+U single point with electric field gradients (18 atoms, 180 k-points, spin-polarised): 66 s on 16 vCPUs (AMD EPYC).", "r²SCAN+U single point (18 atoms, 180 k-points, spin-polarised): 79 s on 16 vCPUs (AMD EPYC).", "Together these used 39 vCPU-minutes."]}}